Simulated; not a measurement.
{"formula": "Rb2IBr3", "space_group": "P4_2/nmc", "property": "refractive index and optical absorption", "method": {"name": "r²SCAN+rVV10 by independent particles, moved to HSE06's gap, without excitons, local fields, phonons or spin–orbit coupling", "program": "dft", "known_error": "In our tests on 54 crystals with direct gaps over 1.2 eV, it missed the refractive index measured below the gap by 3% on average, while Abbe numbers were about a quarter too high, and absorption near the edge was often only half the measured."}, "notes": ["Local fields, which are strong in a molecule or a molecular ion, would lower the index most along its bonds, and can halve the birefringence. If p, d or f levels of I form a band edge, spin–orbit coupling mixes them, which can shrink the spread between polarisations.", "The onsets share the error of HSE06's gap. In our tests on 150 semiconductors to which it gave 1 to 4 eV, HSE06 missed the measured gap by 0.3 eV on average, and was up to about 1 eV too narrow in ionic ones.", "Coordinates of k are in the reciprocal axes of the conventional cell.", "The remaining notes are on the crystal's structure and ground state.", "The gap of a halide in r²SCAN+rVV10 is typically 25 to 35% too narrow, by our tests."], "values": {"refractive_index_at_long_wavelengths": 2.1, "electronic_permittivity": 4.88, "refractive_index_at_589_nm": 2.99, "refractive_index_at_589_nm_by_polarisation": {"across c": 1.65, "along c": 5.67}, "birefringence_at_long_wavelengths": 1.438, "birefringence_at_589_nm": 4.018, "abbe_number": null, "onset_of_direct_absorption_at_1_per_μm_eV": 2.22, "onset_above_band_gap_eV": 0.04, "onset_of_direct_absorption_at_10_per_μm_eV": 2.25, "direct_absorption_at_589_nm_per_μm": 0, "efficiency_of_an_ideal_solar_cell_0.5_μm_thick_by_direct_absorption_percent": 17.5}, "structure": {"origin_choice": 2, "cell": {"a": 6.359, "c": 12.376}, "sites": [["Rb", "4d", 0.25, 0.25, 0.1181], ["I", "2a", 0.75, 0.25, 0.75], ["Br", "2b", 0.75, 0.25, 0.25], ["Br", "4c", 0.75, 0.25, 0.5259]], "relaxed_in": "r²SCAN+rVV10", "starting_structure": "a calculated one from the Alexandria database"}, "ground_state": {"method": "r²SCAN+rVV10", "program": "dft", "energy_above_hull_meV_per_atom": 90, "magnetic_order": "none"}, "notes_on_the_results": {"notes": ["Every transition is moved up by 0.53 eV, which makes the least direct gap 2.22 eV, as in HSE06. The band gap in HSE06 is 2.19 eV, and without phonons nothing is absorbed between the two.", "The transition across r²SCAN+rVV10's least direct gap, at a point near k = (0, 0, 0.49), is allowed: its Kane energy 2|p|²/m is 4.56 eV, as a mean over polarisations (0.00 across c and 14 along c). Several states lie at each end, and the Kane energy is summed over those at one end.", "Some polarisation reaches 1 per μm at 2.22 eV, and each has done so by 5.17 eV. But they don't all reach it at once until 5.80 eV. By axis, it is first reached at 5.17 eV across c and 2.22 eV along c.", "Up to 9 eV, the mean ε₂, smoothed by 0.1 eV, has peaks of 18 at 2.3 eV, 6.4 at 4.6 eV and 3.8 at 8.7 eV.", "The mean index doesn't rise from 656 nm to 486, where it is 2.57 and 1.92, so it has no Abbe number.", "The mean indices, the absorption, its onsets and the efficiency are from n and k averaged over the three principal polarisations, whose permittivities are the eigenvalues of the complex tensor. The electronic permittivity is the mean of those eigenvalues in the static limit, and so needn't be the mean index squared.", "Sunlight (AM1.5G) offers 10.8 mA/cm² above the band gap of 2.19 eV, of which a film 500 nm thick on a mirror, with no reflection at its front, absorbs 10.1. With only the radiative loss of a perfect absorber with that gap, a film's efficiency would be 17.5%.", "At photon energies where a polarisation has a negative ε₁ and an ε₂ under 0.05, it reflects light and hardly absorbs it, so its k counts as zero in the absorption, the onsets and the efficiency."]}, "run_times": {"this_property": ["HSE06 single point with band energies (12 atoms, 18 k-points, bands at 3 k-points): 17 s on 16 vCPUs (Intel Xeon).", "r²SCAN+rVV10 single point with independent-particle optics (12 atoms, 75 k-points, 139 bands, k·p interpolation between the k-points): 61 s on 4 vCPUs (Intel Xeon).", "r²SCAN+rVV10 single point with independent-particle optics (12 atoms, 75 k-points, 1 k-point for the optics, 27 empty bands): 41 s on 4 vCPUs (Intel Xeon).", "Together these used 11 vCPU-minutes."]}}